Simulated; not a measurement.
{"formula": "NiCrTe4", "space_group": "C2/m", "property": "band gap", "method": {"name": "HSE06, without phonons or spin–orbit coupling", "program": "dft", "known_error": "In our tests HSE06 left no gap in two magnets that are measured to have one of about 1 eV or more."}, "notes": ["The calculation keeps the crystal's symmetry, so it could miss a gap that needs orbitals or charges to order, or atoms to pair.", "The remaining notes are on the crystal's structure and ground state.", "r²SCAN+rVV10 can give a metal moments that are too large, or that the real one lacks, and can choose the wrong order."], "structure": {"cell": {"a": 13.223, "b": 3.857, "c": 6.712, "beta": 119.64}, "sites": [["Ni", "2a", 0, 0, 0], ["Cr", "2d", 0, 0.5, 0.5], ["Te", "4i", 0.1248, 0, 0.7967], ["Te", "4i", 0.381, 0, 0.7281]], "relaxed_in": "r²SCAN+rVV10", "starting_structure": "a calculated one, made by putting other elements into a structure from the Materials Project or the Crystallography Open Database and relaxing it with the learned potential PET-OMat"}, "values": {"band_gap_eV": 0.0}, "ground_state": {"method": "r²SCAN+rVV10", "program": "dft", "energy_above_hull_meV_per_atom": 37, "band_gap_eV": 0.0, "band_gap_with_spin_orbit_eV": 0.0, "magnetic_order": "antiferromagnetic"}, "run_times": {"this_property": ["HSE06 single point with band energies, 2 runs (12 atoms, 54 k-points, bands at 8 k-points, spin-polarised): 2.0 to 2.3 min each on 16 vCPUs (AMD EPYC).", "PBEsol+U single point, 6 runs (12 atoms, 15 k-points, spin-polarised): 10 to 16 s each on 4 vCPUs (AMD EPYC), summing to 77 s.", "PBEsol+U search for the lowest filling of the orbitals (12 atoms, 15 k-points, spin-polarised, light settings): 18 s on 4 vCPUs (AMD EPYC).", "Together these used 74 vCPU-minutes."]}}